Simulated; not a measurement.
{"formula": "CoSi2", "space_group": "Fm-3m", "property": "relaxed structure and ground state", "method": {"name": "r²SCAN-L", "program": "VASP 6.6.1", "in_general": "The crystal is relaxed with density functional theory in VASP, a plane-wave PAW code, using r²SCAN-L, a meta-GGA functional that takes the density's Laplacian in place of the orbitals' kinetic energy, with spin. DFT starts from a learned potential's guess (PET-MAD or PET-OMat) where that lies near the starting structure, and from the starting structure too where the guess goes far. A few collinear magnetic orders are tried wherever a moment survives, and the relaxation keeps the starting symmetry unless such an order lowers it. All this is at 0 K, for perfectly ordered crystals, without zero-point energy, spin–orbit coupling, a Hubbard U or long-range dispersion forces. VASP gives the energies, forces and stresses, and our own optimiser moves the atoms and the cell, with the stress corrected for the finite cutoff. With moments it converges badly in VASP at these settings. In our tests on 16 small magnets a tenth of its runs failed, and only four crystals had a result after four or more hours on 16 CPUs. Four elements that it doesn't take here converged in it to energies that seem too low by over 0.1 eV per atom, and a compound could do the same.", "caveats": ["In our tests this functional took one or more elements, which it isn't run on, to energies that seem too low by over 0.1 eV per atom. A compound could do the same."]}, "structure": {"cell": {"a": 5.334}, "sites": [["Co", "4a", 0, 0, 0], ["Si", "8c", 0.25, 0.25, 0.25]], "relaxed_in": "r²SCAN-L", "starting_structure": "a measured one from the Crystallography Open Database", "before_relaxation": {"space_group": "Fm-3m", "cell": {"a": 5.365}, "sites": [["Co", "4a", 0, 0, 0], ["Si", "8c", 0.25, 0.25, 0.25]]}}, "values": {"volume_Å3_per_atom": 12.65, "density_g_per_cm3": 5.04, "formation_energy_eV_per_atom": -0.34, "band_gap_eV": 0.0, "magnetic_order": "none"}, "measured": ["Measured at an unlisted temperature: a = 5.365 Å (Comptes Rendus Hebdomadaires des Seances de l'Academie des Sciences 231, 626, 1950; COD 1008148). The relaxed volume is 1.7% smaller."], "notes_on_the_results": {"notes": ["Relaxed CoSi₂: space group Fm-3m, 3 atoms in the primitive cell, 12.65 Å³ per atom, 5.04 g/cm³", "Neighbours: Co has 8 Si at 2.31 Å [cube]. Si has 4 Co at 2.31 Å and 6 Si at 2.67 Å. The shortest Co–Co distance is 3.77 Å.", "Formation energy: −0.340 eV per atom, from ferromagnetic fcc Co (space group Fm-3m, not its usual form) and Si (space group Fd-3m).", "Magnetism: no moments. No lower state came from starting with parallel spins.", "Band gap (r²SCAN-L): none, so it is a metal. The density of states at the Fermi level, averaged over about 0.1 eV, is 0.34 per eV per atom."]}, "run_times": {"this_calculation": ["VASP, r²SCAN-L single point, 4 runs (3 atoms, light settings): from 32 s (9×9×9 k-mesh) to 2.9 min (9×9×9 k-mesh, spin-polarised) on 4 vCPUs (AMD EPYC), summing to 5.2 min.", "The learned potential PET-OMat, finite-difference Hessian to precondition DFT's relaxation, 2 runs (3 atoms): 9 to 10 s each on 4 vCPUs (AMD EPYC).", "VASP, r²SCAN-L relaxation, 2 runs (3 atoms, 3 steps): 99 s (8×8×8 k-mesh) and 2.6 min (14×14×14 k-mesh) on 4 vCPUs (AMD EPYC).", "VASP, r²SCAN-L single point with band energies (3 atoms, 11×11×11 k-mesh, bands at 108 k-points): 76 s on 4 vCPUs (AMD EPYC).", "Together these used 44 vCPU-minutes."]}}